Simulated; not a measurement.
{"formula": "Sc2ZrP", "space_group": "Cmcm", "property": "electric field gradients and quadrupole couplings", "method": {"name": "r²SCAN", "program": "dft", "known_error": "In our tests on 74 crystals, none a known magnet or with a U, 83 quadrupole couplings lay typically 10% from the measured ones, but small ones can be far off, and in four salts with nearly degenerate d orbitals Fe's Mössbauer splittings were mostly 1.6 to 3 times too large."}, "notes": ["The gradients are for atoms at rest. Vzz is the tensor's principal value of largest size. A coupling is the size of eQVzz/h, for the isotope's tabulated quadrupole moment Q (Stone, IAEA, INDC(NDS)-0833, 2021).", "The gradients are those of the magnetic state, whose order, uneven filling of the orbitals or slight distortion can give a site a gradient or an asymmetry that the structure's symmetry forbids. Where it makes a site's atoms differ, the largest is given. An NQR line leaves out the hyperfine field of that order, which would split it."], "caution": "Some of these results are doubtful; see the notes after them.", "structure": {"cell": {"a": 3.643, "b": 10.575, "c": 8.324}, "sites": [["Sc", "8f", 0, 0.1408, 0.048], ["Zr", "4c", 0, 0.4356, 0.25], ["P", "4c", 0, 0.7416, 0.25]], "relaxed_in": "r²SCAN", "starting_structure": "a calculated one from the Alexandria database"}, "values": {"sites": {"Sc": {"Vzz_1e21_V_per_m2": 0.56, "asymmetry": 0.96, "Vzz_axis": "at 80° to its shortest bond (to P)", "isotope": "45Sc", "quadrupole_coupling_size_MHz": 2.97, "highest_NQR_line_MHz": 0.574}, "Zr": {"Vzz_1e21_V_per_m2": -7.9, "asymmetry": 0.38, "isotope": "91Zr", "quadrupole_coupling_size_MHz": 33.6, "highest_NQR_line_MHz": 9.81}, "P": {"Vzz_1e21_V_per_m2": 1.74, "asymmetry": 0.99}}}, "ground_state": {"method": "r²SCAN", "program": "dft", "energy_above_hull_meV_per_atom": 17, "magnetic_order": "antiferromagnetic"}, "notes_on_the_results": {"notes": ["At Zr and P, a coarser mesh of k-points may change the gradient by up to a quarter, or by 0.04 × 10²¹ V/m² where it is small.", "Where the asymmetry is near 1, Vzz's sign and axis say little.", "The remaining notes are on the crystal's structure and ground state.", "Only some starts reach its moments, and DFT often gives such a metal moments that the real one lacks, so this one's may not be real."]}, "run_times": {"this_property": ["r²SCAN single point with electric field gradients, 2 runs (16 atoms, spin-polarised): 94 s (280 k-points) and 3.2 min (630 k-points) on 16 vCPUs (AMD EPYC)."]}}